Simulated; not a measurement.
{"material": "amorphous SiO₂/largely crystalline HfO₂ with an oxide layer of 75% Y and 25% Ti", "family": "dipole layers between amorphous silica and largely crystalline hafnia", "design": {"dopant": "Ti", "codopant": "Y", "share": 75}, "added_cations_1e14_per_cm2": {"Ti": 1.81, "Y": 5.44}, "method": "Learned potentials made this structure. NEP89 quenched the two films, and PET-MAD relaxed them, and then, with every mass set to 25 u, melted the middle of the stack at 5000 K, held it at 3200 K for 4.5 ps, cooled it to 1400 K in 9 ps and then to 100 K, and relaxed it. r²SCAN at 500 eV (PAW, Γ point, dipole correction) then relaxed it for up to 12 steps, towards 0.12 eV/Å. Atoms tagged 0 stayed where the potentials put them, and those tagged 2 moved as one body. The undoped stacks' and crystalline oxides' values were calculated beforehand in the DFT code, with the same PAW files. A threshold shift is the vacuum step of a blank, which is the same stack with a layer of HfO₂, less this stack's.", "check_against_measurements": "This method missed its check: for six elements, differences between mean shifts were 0.32 V off, where 0.25 was allowed and predicting no change gives 0.44. That supports a large change's direction, and not its size. The other quantities are unchecked. Measured with Ti alone, in other stacks: about +0.25 V for 1 nm of its oxide (Maeng et al., Applied Physics Letters 96, 082905, 2010). Measured with Y alone, in other stacks: −0.14 V for 0.1 nm of its oxide, and −0.22 V for 0.7 nm (Zheng et al., IEEE Transactions on Electron Devices, 2022).", "limits": "There is no silicon channel, gate metal or fixed charge, and the layer was put at the interface by hand. The potentials have no explicit long-range electrostatics. PET-MAD's energies favour large dipoles more than r²SCAN's do, so it probably exaggerates differences between layers. The slab's free faces can set its gap. The melt's height is fixed by an assumed volume for each oxide, which the added thickness mostly repeats.", "note": "This is one small glass. Its step scatters from glass to glass by 0.6 to 1.2 V, depending on the layer, so only the mean of many is a prediction. A state's shares are as the DFT code divides it among the atoms, and another division would give other shares.", "zero_of_the_shifts": "The blank only adds HfO₂ to HfO₂, which should shift nothing, yet its vacuum step lies 0.26 ± 0.05 V from that of the stack with no layer, for an unknown cause. So the zero of these shifts is unsure by about that much, and those from the blank were mostly more negative than the measured ones. This layer's mean shift is negative from the blank and positive from the stack with no layer, so the calculation doesn't show which way it moves a threshold.", "threshold_shift_of_all_cells_V": {"mean": -0.217, "standard_error": 0.07, "cells": 128, "mean_from_the_stack_with_no_layer": 0.047}, "r2SCAN": {"vacuum_step_hafnia_less_silica_eV": -0.966, "slab_gap_eV": 4.124, "highest_filled_state_shares": {"Si": 0.0, "O": 0.95, "Hf": 0.04, "Y": 0.0, "Ti": 0.0}, "lowest_empty_state_shares": {"Si": 0.02, "O": 0.23, "Hf": 0.01, "Y": 0.03, "Ti": 0.72}, "threshold_shift_V": -0.275, "largest_force_left_eV_per_angstrom": 0.082, "dopants": {"Ti": {"effective_coordination_number": 3.76, "oxygen_bond_angstrom": 1.827, "share_of_its_oxygens_on_Si": 0.44, "share_of_its_oxygens_on_Hf": 0.33}, "Y": {"effective_coordination_number": 5.5, "oxygen_bond_angstrom": 2.295, "share_of_its_oxygens_on_Si": 0.37, "share_of_its_oxygens_on_Hf": 0.63}}, "Si_O_Si_bridges": 41, "oxygens_on_one_Si": 14, "O_O_bonds": 0}, "structure_from_the_learned_potentials": {"cell_angstrom": [10.5, 10.5, 29.0], "elements": "Si Si O O O O Si Si O Si Si Si O O Si O O O O O Si Si Si O Si Si O O Si Si O Si O O O O O Si Si O O O O O O O O O O O Si O Si O O O Si O O O Si O O O O O O O O Si Si O O O O O Hf Hf Hf O O O Hf O O O O O Hf O Hf O Hf O O O O Hf O O Hf O Hf Hf Hf O O Hf Hf O Hf O O O O O Hf O O O O O Hf Hf Hf O Hf O Hf O O O O O O Hf O O O O O Hf O Hf Y O O Y Y O Ti O Y O O Y O O Y O Ti O O O O", "tags": "111011101000100000101010100111110001000011100110010010100101111001100101112111111212122221212121122212221112112222121112212121122211112222221121111111111111111111111", "positions_angstrom": [[9.621, 0.308, 16.169], [7.967, 1.19, 9.072], [2.409, 5.805, 9.445], [2.651, 1.291, 7.094], [10.416, 0.032, 12.495], [3.688, 6.447, 12.15], [3.514, 8.054, 12.417], [8.625, 1.405, 5.984], [7.94, 9.447, 12.042], [2.862, 2.906, 7.024], [1.826, 6.92, 8.377], [10.411, 3.842, 5.935], [1.992, 0.214, 10.494], [6.499, 3.457, 7.258], [7.624, 4.631, 7.302], [4.256, 3.054, 6.103], [7.015, 5.874, 6.478], [8.949, 10.359, 5.562], [9.724, 8.616, 10.768], [7.37, 8.236, 5.436], [9.362, 10.122, 11.36], [3.783, 0.12, 7.132], [3.565, 4.628, 9.63], [3.461, 9.398, 6.1], [8.294, 7.982, 11.247], [7.291, 8.768, 8.642], [8.755, 1.414, 7.628], [0.23, 4.131, 14.612], [0.294, 4.093, 13.002], [6.739, 4.12, 9.81], [0.859, 2.709, 12.341], [6.832, 4.943, 15.485], [2.096, 7.242, 5.231], [6.136, 8.044, 7.752], [7.091, 1.838, 5.498], [3.199, 4.397, 13.753], [9.135, 4.276, 6.848], [0.604, 6.722, 5.718], [6.324, 7.329, 6.289], [3.176, 3.6, 8.483], [1.229, 5.294, 12.4], [8.666, 1.474, 16.762], [7.117, 2.491, 9.619], [7.843, 4.937, 8.866], [9.776, 2.42, 5.353], [7.329, 7.868, 9.979], [1.687, 8.351, 9.175], [1.421, 3.504, 6.518], [3.222, 7.095, 7.554], [9.305, 4.343, 12.416], [3.409, 7.758, 6.076], [8.639, 8.682, 7.683], [7.922, 5.125, 12.49], [4.869, 7.239, 5.567], [8.194, 6.737, 12.219], [10.0, 7.893, 5.454], [8.78, 8.806, 6.035], [9.787, 9.567, 17.244], [7.026, 10.352, 8.89], [6.968, 4.523, 11.351], [2.84, 5.097, 12.345], [5.281, 5.453, 15.68], [3.283, 4.097, 11.134], [5.224, 0.85, 6.907], [3.758, 9.966, 8.592], [2.019, 8.291, 12.925], [5.219, 4.672, 9.494], [0.204, 5.249, 5.098], [0.657, 6.54, 7.336], [2.773, 9.445, 9.804], [5.748, 2.313, 6.386], [9.033, 0.767, 10.27], [0.954, 5.941, 20.28], [8.831, 9.85, 15.025], [7.883, 2.511, 23.897], [5.172, 10.414, 15.62], [7.452, 5.987, 18.527], [5.024, 4.212, 19.857], [4.852, 7.658, 19.643], [4.63, 2.524, 15.308], [6.207, 2.462, 20.217], [2.633, 6.016, 23.89], [9.805, 7.882, 19.786], [10.324, 2.514, 23.84], [0.934, 2.612, 20.273], [7.885, 6.01, 23.892], [2.626, 9.515, 23.894], [10.278, 7.767, 21.883], [9.029, 7.763, 23.469], [8.88, 6.0, 20.036], [6.442, 9.511, 22.369], [8.918, 4.438, 18.04], [9.03, 0.76, 23.472], [1.022, 4.332, 18.253], [7.555, 4.258, 22.08], [0.847, 9.462, 20.151], [8.75, 9.592, 20.021], [3.776, 0.762, 23.47], [5.028, 0.761, 21.885], [7.558, 0.759, 22.083], [10.119, 4.29, 19.783], [5.029, 7.76, 21.883], [3.776, 7.764, 23.466], [3.779, 4.263, 23.471], [9.922, 0.637, 19.881], [3.205, 8.004, 18.541], [3.713, 2.742, 19.524], [1.193, 6.016, 22.363], [8.55, 8.107, 16.23], [3.724, 5.744, 19.678], [6.443, 6.01, 22.368], [7.556, 7.762, 22.081], [5.028, 4.262, 21.886], [10.28, 0.762, 21.884], [2.546, 5.762, 16.592], [10.325, 6.015, 23.837], [3.575, 4.274, 15.614], [6.742, 8.174, 15.381], [8.901, 2.415, 19.625], [2.306, 7.767, 22.075], [2.308, 0.766, 22.078], [4.655, 8.48, 13.51], [6.442, 2.508, 22.37], [7.64, 2.713, 18.057], [1.19, 9.516, 22.364], [5.77, 7.257, 17.946], [4.967, 0.931, 19.403], [10.32, 9.516, 23.839], [1.193, 2.515, 22.366], [2.631, 2.515, 23.895], [5.494, 9.561, 19.94], [6.212, 6.062, 20.247], [8.42, 7.685, 18.194], [6.256, 4.286, 18.3], [5.067, 9.511, 23.837], [9.03, 4.26, 23.467], [5.073, 2.511, 23.843], [5.075, 6.015, 23.843], [7.878, 9.512, 23.902], [2.307, 4.264, 22.08], [0.566, 7.416, 18.179], [2.013, 2.374, 18.468], [10.279, 4.261, 21.881], [2.113, 6.193, 18.561], [0.801, 9.026, 14.41], [3.268, 0.606, 18.219], [6.104, 1.378, 17.798], [1.594, 9.467, 17.91], [3.077, 0.841, 15.545], [7.892, 5.916, 16.301], [1.499, 1.03, 12.1], [3.729, 8.786, 10.954], [4.639, 7.971, 16.003], [6.891, 1.272, 14.117], [0.615, 0.98, 18.291], [10.36, 5.256, 16.299], [2.522, 0.629, 13.432], [2.457, 2.829, 16.564], [6.533, 9.676, 13.864], [2.576, 9.103, 15.896], [6.148, 1.603, 15.645], [0.618, 0.532, 15.572], [7.206, 5.027, 13.914], [7.074, 3.42, 16.034], [10.133, 7.276, 15.35]]}, "structure_after_r2SCAN": {"cell_angstrom": [10.5, 10.5, 29.0], "elements": "Si Si O O O O Si Si O Si Si Si O O Si O O O O O Si Si Si O Si Si O O Si Si O Si O O O O O Si Si O O O O O O O O O O O Si O Si O O O Si O O O Si O O O O O O O O Si Si O O O O O Hf Hf Hf O O O Hf O O O O O Hf O Hf O Hf O O O O Hf O O Hf O Hf Hf Hf O O Hf Hf O Hf O O O O O Hf O O O O O Hf Hf Hf O Hf O Hf O O O O O O Hf O O O O O Hf O Hf Y O O Y Y O Ti O Y O O Y O O Y O Ti O O O O", "tags": "111011101000100000101010100111110001000011100110010010100101111001100101112111111212122221212121122212221112112222121112212121122211112222221121111111111111111111111", "positions_angstrom": [[9.717, 0.459, 16.035], [7.97, 1.19, 9.069], [2.412, 5.802, 9.431], [2.651, 1.291, 7.094], [10.483, 0.021, 12.443], [3.724, 6.477, 12.043], [3.553, 8.07, 12.397], [8.625, 1.405, 5.984], [8.02, 9.424, 12.025], [2.862, 2.906, 7.024], [1.826, 6.92, 8.377], [10.411, 3.842, 5.935], [1.962, 0.239, 10.419], [6.499, 3.457, 7.258], [7.624, 4.631, 7.302], [4.256, 3.054, 6.103], [7.015, 5.874, 6.478], [8.949, 10.359, 5.562], [9.767, 8.635, 10.673], [7.37, 8.236, 5.436], [9.421, 10.12, 11.318], [3.783, 0.12, 7.132], [3.58, 4.637, 9.615], [3.461, 9.398, 6.1], [8.364, 7.978, 11.198], [7.291, 8.768, 8.642], [8.755, 1.414, 7.628], [0.251, 4.256, 14.534], [0.311, 4.13, 12.932], [6.736, 4.117, 9.799], [0.912, 2.728, 12.349], [6.876, 5.064, 15.419], [2.096, 7.242, 5.231], [6.136, 8.044, 7.752], [7.091, 1.838, 5.498], [3.158, 4.525, 13.714], [9.135, 4.276, 6.848], [0.604, 6.722, 5.718], [6.324, 7.329, 6.289], [3.176, 3.6, 8.483], [1.221, 5.315, 12.259], [8.797, 1.606, 16.708], [7.116, 2.486, 9.608], [7.843, 4.937, 8.866], [9.776, 2.42, 5.353], [7.339, 7.874, 9.978], [1.689, 8.351, 9.167], [1.421, 3.504, 6.518], [3.222, 7.095, 7.554], [9.309, 4.272, 12.339], [3.409, 7.758, 6.076], [8.639, 8.682, 7.683], [7.963, 5.12, 12.427], [4.869, 7.239, 5.567], [8.331, 6.698, 12.117], [10.0, 7.893, 5.454], [8.78, 8.806, 6.035], [9.96, 9.684, 17.061], [7.026, 10.352, 8.89], [6.956, 4.522, 11.336], [2.838, 5.155, 12.268], [5.321, 5.552, 15.624], [3.31, 4.098, 11.116], [5.224, 0.85, 6.907], [3.758, 9.966, 8.592], [2.071, 8.244, 12.96], [5.227, 4.678, 9.461], [0.204, 5.249, 5.098], [0.657, 6.54, 7.336], [2.762, 9.456, 9.789], [5.748, 2.313, 6.386], [9.053, 0.776, 10.252], [1.0, 6.088, 20.22], [8.873, 10.002, 14.929], [7.882, 2.661, 23.84], [5.171, 10.547, 15.545], [7.515, 6.146, 18.444], [5.108, 4.361, 19.798], [4.919, 7.802, 19.577], [4.624, 2.664, 15.18], [6.238, 2.608, 20.174], [2.632, 6.166, 23.833], [9.864, 8.031, 19.712], [10.324, 2.664, 23.782], [0.97, 2.744, 20.212], [7.884, 6.16, 23.834], [2.625, 9.665, 23.837], [10.278, 7.917, 21.826], [9.028, 7.913, 23.412], [8.928, 6.147, 19.956], [6.442, 9.661, 22.312], [9.004, 4.59, 17.944], [9.029, 0.91, 23.414], [1.096, 4.47, 18.216], [7.555, 4.408, 22.023], [0.892, 9.616, 20.104], [8.822, 9.759, 19.88], [3.776, 0.912, 23.412], [5.028, 0.911, 21.828], [7.557, 0.909, 22.026], [10.162, 4.436, 19.715], [5.028, 7.91, 21.825], [3.776, 7.914, 23.409], [3.778, 4.413, 23.414], [9.992, 0.807, 19.809], [3.294, 8.135, 18.448], [3.787, 2.912, 19.43], [1.192, 6.166, 22.306], [8.62, 8.259, 16.137], [3.796, 5.88, 19.584], [6.442, 6.16, 22.311], [7.556, 7.912, 22.024], [5.028, 4.412, 21.829], [10.279, 0.912, 21.826], [2.535, 5.892, 16.515], [10.325, 6.165, 23.779], [3.598, 4.433, 15.551], [6.784, 8.351, 15.339], [8.952, 2.571, 19.541], [2.306, 7.916, 22.018], [2.307, 0.916, 22.021], [4.704, 8.508, 13.471], [6.441, 2.658, 22.312], [7.738, 2.858, 17.932], [1.189, 9.666, 22.307], [5.855, 7.42, 17.89], [5.041, 1.092, 19.318], [10.32, 9.666, 23.782], [1.193, 2.664, 22.309], [2.631, 2.665, 23.838], [5.539, 9.716, 19.888], [6.268, 6.212, 20.181], [8.522, 7.83, 18.09], [6.348, 4.428, 18.238], [5.067, 9.661, 23.78], [9.029, 4.41, 23.41], [5.073, 2.661, 23.786], [5.074, 6.165, 23.785], [7.877, 9.662, 23.845], [2.307, 4.414, 22.023], [0.65, 7.572, 18.139], [2.081, 2.526, 18.419], [10.279, 4.41, 21.824], [2.171, 6.324, 18.512], [0.873, 9.121, 14.38], [3.344, 0.755, 18.161], [6.18, 1.527, 17.714], [1.686, 9.604, 17.89], [3.05, 1.0, 15.446], [7.916, 6.056, 16.223], [1.539, 1.055, 12.041], [3.72, 8.839, 10.949], [4.681, 8.176, 15.977], [6.886, 1.392, 14.043], [0.704, 1.113, 18.218], [10.469, 5.404, 16.226], [2.602, 0.601, 13.319], [2.511, 2.985, 16.514], [6.552, 9.798, 13.798], [2.609, 9.276, 15.849], [6.115, 1.74, 15.554], [0.675, 0.748, 15.385], [7.246, 5.124, 13.85], [7.113, 3.534, 15.954], [10.181, 7.387, 15.265]]}, "run_times": ["melt and quench of 2 cells with the learned potential PET-MAD, 64 runs (165 atoms): 2,120 to 9,281 s each on 4 vCPUs (AMD EPYC, Intel Xeon).", "r²SCAN relaxation, 128 runs (165 atoms): 113 to 1,138 s each on 16 vCPUs (AMD EPYC, Intel Xeon).", "HSE06 single point, 4 runs (165 atoms): 720 to 931 s each on 16 vCPUs (Intel Xeon)."]}